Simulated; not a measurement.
{"formula": "ScZr6Co2", "space_group": "Immm", "property": "relaxed structure and formation energy", "method": {"name": "r²SCAN", "program": "dft", "known_error": "On alloys and other crystals with few anions or none in our tests, it missed measured formation enthalpies by 0.05 eV per atom and volumes by 1.5% on average. Its competing phases and elements may have used any of our builds. Put on one zero, their energies agreed within 0.13 meV per atom in nine of ten, but about one magnetic run in fifty ended in another state."}, "notes": ["A learned potential took the relaxation's first steps, and DFT finished it. No distortion of lower symmetry was looked for, except any that an order of spins or orbitals brings, so the crystal may be unstable against one.", "The hull is built from a list of measured and predicted phases of these elements, in the same method. Most of those were relaxed by a learned potential and then loosely by DFT, which in a few left the potential's cell as it was.", "In our tests the cohesive energies of 22 transition metals missed by 0.4 eV per atom on average, and a compound carries its elements' errors in proportion.", "The states at the Fermi level are averaged over about 0.1 eV.", "A label such as Sc1 counts that element's sites, in the structure's order.", "The formation energy is relative to hcp Sc (ferromagnetic in r²SCAN, unlike the real metal; the moments lower that metal by about 40 meV per Sc atom), ω-Zr (lower in r²SCAN than its usual form) and ferromagnetic fcc Co (lower in r²SCAN than its usual form).", "Our list of phases has no other structure of this formula, so none was compared.", "r²SCAN puts the magnetic metals Cr, Fe and Co too low in energy beside many of their compounds, so one that has been made can seem unstable, most of all where that element is among its competing phases. In our tests, the formation energies of CoSb, Co₂P, Zr₂Co, HfCo₂, FeGe, FeSi and Cr₃Si lay about 0.1 to 0.2 eV per atom above measured ones, but those of Pt's alloys with Cr or Fe (CrPt₃, FePt, FePt₃ and Fe₃Pt) lay about as far below."], "structure": {"cell": {"a": 8.048, "b": 9.477, "c": 9.601}, "sites": [["Sc", "2a", 0, 0, 0], ["Sc", "2c", 0.5, 0.5, 0], ["Zr", "8l", 0, 0.2196, 0.2209], ["Zr", "8m", 0.2979, 0, 0.3079], ["Zr", "8n", 0.3074, 0.1989, 0], ["Co", "4g", 0, 0.3594, 0], ["Co", "4j", 0.5, 0, 0.1232]], "relaxed_in": "r²SCAN", "before_relaxation": {"source": "a calculated one from the Alexandria database", "space_group": "Immm", "cell": {"a": 8.165, "b": 9.402, "c": 9.569}, "sites": [["Sc", "2a", 0, 0, 0], ["Sc", "2c", 0.5, 0.5, 0], ["Zr", "8l", 0, 0.2175, 0.2271], ["Zr", "8m", 0.2959, 0, 0.3085], ["Zr", "8n", 0.3027, 0.1994, 0], ["Co", "4g", 0, 0.3579, 0], ["Co", "4j", 0.5, 0, 0.1222]]}}, "values": {"formation_energy_eV_per_atom": -0.032, "energy_above_hull_meV_per_atom": 127, "cohesive_energy_eV_per_atom": 5.32, "band_gap_eV": 0.0, "states_at_fermi_level_per_eV_per_atom": 1.2, "unenhanced_sommerfeld_coefficient_mJ_per_K2_per_mol_of_atoms": 2.83, "density_g_per_cm3": 6.44, "volume_Å3_per_atom": 20.34, "magnetic_order": "none", "dimensions_of_bonding": 3, "is_polar": false, "nearest_neighbours_Å": {"Co–Co": 2.37, "Zr–Co": 2.41, "Sc–Zr": 2.97}, "neighbours": {"Sc1": "8 Zr (4 at 2.97 and 4 at 3.11 Å)", "Sc2": "12 Zr (4 at 3.03, 4 at 3.25 and 4 at 3.39 Å) [distorted icosahedron]", "Zr1": "2 Co at 2.50 and 3.05 Å, 2 Sc at 2.97 and 3.39 Å and 8 Zr at 3.13 to 3.28 Å [distorted cuboctahedron]", "Zr2": "3 Co (1 at 2.41 and 2 at 2.80 Å), 1 Sc at 3.03 Å and 10 Zr at 3.13 to 3.69 Å", "Zr3": "3 Co (2 at 2.71 and 1 at 2.90 Å), 9 Zr at 3.10 to 3.51 Å and 2 Sc at 3.11 and 3.25 Å", "Co1": "8 Zr (2 at 2.50, 4 at 2.80 and 2 at 2.90 Å) and 1 Co at 2.66 Å", "Co2": "1 Co at 2.37 Å and 8 Zr (2 at 2.41, 4 at 2.71 and 2 at 3.05 Å)"}, "shortest_distances_of_other_pairs_Å": {"Sc–Co": 3.41}, "lowest_mixture_of_other_formulas": [{"formula": "ScZr8", "space_group": "P6/mmm", "share_of_atoms": 0.556, "formation_energy_eV_per_atom": -0.02, "structure_is_by_analogy": true}, {"formula": "ScZr2Co3", "space_group": "P-3m1", "share_of_atoms": 0.296, "formation_energy_eV_per_atom": -0.339, "structure_is_from": "Alexandria"}, {"formula": "ZrCo", "space_group": "Pm-3m", "share_of_atoms": 0.148, "formation_energy_eV_per_atom": -0.318, "structure_is_from": "the Materials Project"}], "energy_above_that_mixture_meV_per_atom": 127}, "notes_on_the_results": {"notes": ["No lower state came from starting with parallel or opposed spins."]}, "run_times": {"relaxation_and_ground_state": ["The learned potential PET-OMat, first guess at the structure, which DFT may not use (18 atoms): 11 s on 4 vCPUs (AMD EPYC).", "r²SCAN single point, 2 runs (18 atoms): 42 s (96 k-points, light settings) and 98 s (3×3×3 k-mesh, spin-polarised) on 4 vCPUs (Intel Xeon).", "r²SCAN single point, 8 runs: from 22 s to 63 s (both of those: 18 atoms, 96 k-points, spin-polarised, light settings) on 16 vCPUs, summing to 4.9 min.", "r²SCAN relaxation (18 atoms, 96 k-points, 8 steps): 42 s on 16 vCPUs (Intel Xeon).", "r²SCAN single point with band energies (18 atoms, 5×5×5 k-mesh, bands at 102 k-points): 45 s on 16 vCPUs (Intel Xeon).", "Together these used 1.9 vCPU-hours."]}}